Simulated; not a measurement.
{"subject": "Segregation of Al in place of Ta to the (10-11) twin boundary of TaN (WC type)", "series": ["Guests in place of Ta at the (10-11) twin boundary of TaN (WC type), in which the guest changes", "Al in place of Ta at the grain boundaries of TaN (WC type), in which the boundary changes"], "method": "Plane-wave PAW r²SCAN in our DFT code, at a cutoff of 510 eV, with no spin–orbit coupling, zero-point energy or entropy. The periodic cell has 256 sites and one guest for every 0.90 nm² of the boundary, 9.7 Å from its images. Its size is fixed, and its second boundary, whose atoms are held, is 15.5 Å away. The learned potential PET-MAD proposed forms at the boundary from 36 starts. r²SCAN relaxed 4 of those forms, mostly the likeliest to be lowest. The perfect crystal, in a cell of 128 sites, was searched likewise. Throughout, the perfect crystal included, the guest replaces one Ta atom. It may prefer another sort of site, which isn't compared here. A guest beside a vacancy wasn't tried, and a large one may lie lower there. Relaxations ran to 0.015 eV/Å, looser than the program's default, on 4 k-points with a Gaussian smearing of 0.25 eV. Each energy is a single point on 21 k-points, at a smearing of 0.15 eV, with a search for lower electronic states, extrapolated to no smearing. In those the program solves a few k-points and interpolates to the rest, which isn't its default, and the search's trials take a coarser mesh. The other cells' meshes are about as dense. The other methods are such single points on r²SCAN's lowest structures, scaled to their own volume of TaN: PBEsol (480 eV, lengths × 0.9954) and RPBE (480 eV, lengths × 1.0098). Neighbours are an element's atoms up to 1.25 times as far as its nearest. A segregation energy is a form's energy less that of the guest's lowest form in the perfect crystal, so a negative one means that the boundary binds it. The perfect crystal's lowest form was also relaxed in r²SCAN in a cell of 432 sites. That changes its lowest energy by -0.11 eV in r²SCAN, and the segregation energies count from there. PBEsol and RPBE take r²SCAN's change. Whether the guest would dissolve or precipitate isn't tested.", "known_errors": "In our tests on 6 cases in conducting compounds, twice the area moved the lowest segregation energy by 0.03 eV on average (3% of the mean size, and at most 0.05 eV), and the change in the work of separation by 0.02 eV on average (2% of the mean size, and at most 0.03 eV). Harder searches on other potentials found a form over 0.05 eV lower, in the bulk or at the boundary, in 1 of 20 random cases, and on the faces in 1 of 20. The wider cells were of NiAl, RuAl and TiN, the searches were in those, ZrN and TaN, and neither had a silicide or an antisite. ", "lab_check": "Too few measurements could be compared to pass or fail our segregation energies in conducting compounds. Against the only one, a loosely measured free energy in NiAl, r²SCAN bound the guest too strongly, by 438% of the measured size.", "clean_boundary": {"method": "r²SCAN", "crystal": "WC type", "disorientation_deg": 82.79, "energy_J_m2": 1.628, "excess_volume_A": 0.28, "work_of_separation_J_m2": 4.86, "roomiest_hole_radius_A": 2.07, "roomiest_hole_radius_in_the_bulk_A": 1.84, "repeat_in_coincidence_cells": 1, "found_by": "A search of 859 trials on interatomic potentials, ranked by the learned PET-MAD, varied the grains' slide, the boundary's number of atoms and its repeat, at the crystal's composition. r²SCAN relaxed the lowest candidates, and this is the lowest of those that ended soundly, or the simplest that ties with it."}, "in_the_perfect_crystal": [{"form": "in place of Ta", "r²SCAN": {"site_without_the_guest": {"neighbours": "6 N at a mean 2.23 Å and 8 Ta at a mean 2.92 Å", "Voronoi_volume_A3": 10.8}, "guest_to_neighbours_A": {"N": [2.24, 2.24, 2.24, 2.24, 2.24, 2.24], "Ta": [2.87, 2.87, 2.91, 2.91, 2.91, 2.91, 2.92, 2.92]}, "guest_Voronoi_volume_A3": 10.9, "largest_move_of_the_host_A": 0.03, "guest_Bader_charge_e": 2.35, "guest_Hirshfeld_moment_muB": 0.0}, "PBEsol": {"guest_Hirshfeld_moment_muB": 0.0}, "RPBE": {"guest_Hirshfeld_moment_muB": 0.0}}], "at_the_boundary": [{"form": "in place of Ta, 1.1 Å from the plane (the roomiest site)", "such_places_per_nm2": 8.86, "r²SCAN": {"site_without_the_guest": {"neighbours": "5 N at a mean 2.20 Å and 8 Ta at a mean 3.00 Å", "Voronoi_volume_A3": 11.9}, "guest_to_neighbours_A": {"N": [1.97, 2.1, 2.1, 2.13], "Ta": [2.68, 2.95, 2.95, 2.96, 2.96, 2.96, 3.19, 3.19]}, "guest_Voronoi_volume_A3": 11.3, "largest_move_of_the_host_A": 0.14, "guest_Bader_charge_e": 2.32, "guest_Hirshfeld_moment_muB": 0.0, "segregation_energy_eV": -1.04}, "PBEsol": {"guest_Hirshfeld_moment_muB": 0.0}, "RPBE": {"guest_Hirshfeld_moment_muB": 0.0}}, {"form": "in place of Ta, 1.0 Å from the plane", "such_places_per_nm2": 8.86, "r²SCAN": {"site_without_the_guest": {"neighbours": "6 N at a mean 2.26 Å and 8 Ta at a mean 3.01 Å", "Voronoi_volume_A3": 11.6}, "guest_to_neighbours_A": {"N": [2.02, 2.02, 2.2, 2.2, 2.51], "Ta": [2.78, 2.78, 2.89, 2.92, 2.92, 2.95, 3.29, 3.29]}, "guest_Voronoi_volume_A3": 11.4, "largest_move_of_the_host_A": 0.08, "guest_Bader_charge_e": 2.1, "guest_Hirshfeld_moment_muB": 0.02, "segregation_energy_eV": -0.68}}, {"form": "in place of Ta, 3.0 Å from the plane (the tightest site)", "such_places_per_nm2": 8.86, "r²SCAN": {"site_without_the_guest": {"neighbours": "6 N at a mean 2.20 Å", "Voronoi_volume_A3": 10.5}, "guest_to_neighbours_A": {"N": [2.0, 2.2, 2.2, 2.25, 2.25, 2.31]}, "guest_Voronoi_volume_A3": 10.4, "largest_move_of_the_host_A": 0.09, "guest_Bader_charge_e": 2.41, "guest_Hirshfeld_moment_muB": 0.0, "segregation_energy_eV": -0.07}}, {"form": "in place of Ta, 3.0 Å from the plane", "such_places_per_nm2": 8.86, "r²SCAN": {"site_without_the_guest": {"neighbours": "6 N at a mean 2.22 Å and 8 Ta at a mean 2.93 Å", "Voronoi_volume_A3": 10.8}, "guest_to_neighbours_A": {"N": [2.2, 2.22, 2.24, 2.24, 2.28, 2.28], "Ta": [2.85, 2.88, 2.88, 2.88, 2.91, 2.91, 2.94, 2.94]}, "guest_Voronoi_volume_A3": 10.9, "largest_move_of_the_host_A": 0.05, "guest_Bader_charge_e": 2.35, "guest_Hirshfeld_moment_muB": 0.0, "segregation_energy_eV": 0.18}}], "lowest_form": {"segregation_energy_eV": {"r²SCAN": -1.04, "PBEsol": -1.01, "RPBE": -0.88}, "agreement": "The methods agree on the sign. In r²SCAN, PBEsol and RPBE the boundary binds the guest. They span 0.16 eV, or 15% of the largest.", "second_code": "On the same structures and the relaxations' k-points, VASP's r²SCAN differs from our DFT code's by -0.003 eV, or 0.3% of the value."}, "cohesion": {"method": "The cell is parted at the weakest cut that was found for the clean boundary (others may be as weak) by 13 Å of vacuum, with a dipole correction, and relaxed. The change in the work of separation is the guest's energy on the faces less that in its lowest form at the boundary (Rice and Wang's measure), so a positive one strengthens it and a negative one embrittles it. This is ideal brittle parting, with no plasticity, and it matters only as far as the guest gathers there. r²SCAN relaxed 4 of the potential's forms on the faces.", "lab_check": "Too few measurements could be compared to pass or fail our changes to cohesion in conducting compounds. r²SCAN had the right sign for 0 of 2 guests that mechanical tests find to strengthen NiAl's boundaries, or for 2 of 2 with the guest left where the cut finds it. No other compound was checked.", "doubts": ["Some of these results are doubtful; see the notes after them."], "with_the_guest_in_its_lowest_form_on_or_just_under_either_face": {"form": "1.0 Å beyond the outermost plane of a face that ends in N and Ta, with one Ta site left empty 2.1 Å away", "r²SCAN": {"site_without_the_guest": {"neighbours": "5 N at a mean 2.21 Å"}, "guest_off_that_site_A": 2.14, "guest_to_neighbours_A": {"N": [1.85, 1.85]}, "largest_move_of_the_host_A": 0.47, "guest_Bader_charge_e": 1.34, "guest_Hirshfeld_moment_muB": 0.4, "change_in_work_function_eV": 0.16, "segregation_energy_eV": -2.77}, "PBEsol": {"guest_Hirshfeld_moment_muB": 0.0}, "RPBE": {"guest_Hirshfeld_moment_muB": 0.13}, "change_in_work_of_separation_eV_per_guest": {"r²SCAN": -1.73, "PBEsol": -1.38, "RPBE": -1.4}, "at_this_coverage": {"r²SCAN": {"J_m2": -0.31, "percent_of_the_clean_work": -6.3}}, "agreement": "The methods agree on the sign. In r²SCAN, PBEsol and RPBE it lowers the work of separation of the boundary. They span 0.35 eV, or 20% of the largest.", "on_another_form": "In PBEsol the change is that of another of r²SCAN's forms there, which lies lower in that method."}, "with_the_guest_left_where_that_cut_finds_it": {"form": "in place of Ta, in the outermost plane of a face that ends in N and Ta", "r²SCAN": {"site_without_the_guest": {"neighbours": "4 N at a mean 2.21 Å and 5 Ta at a mean 2.90 Å"}, "guest_to_neighbours_A": {"N": [2.13, 2.14, 2.16], "Ta": [2.68, 2.92, 2.92, 2.98, 2.98]}, "largest_move_of_the_host_A": 0.27, "guest_Bader_charge_e": 1.42, "guest_Hirshfeld_moment_muB": 0.01, "change_in_work_function_eV": 0.03, "segregation_energy_eV": -2.41}, "PBEsol": {"guest_Hirshfeld_moment_muB": 0.03}, "RPBE": {"guest_Hirshfeld_moment_muB": 0.01}, "change_in_work_of_separation_eV_per_guest": {"r²SCAN": -1.38, "PBEsol": -1.38, "RPBE": -1.38}, "at_this_coverage": {"r²SCAN": {"J_m2": -0.24, "percent_of_the_clean_work": -5.0}}, "agreement": "The methods agree on the sign. In r²SCAN, PBEsol and RPBE it lowers the work of this parting, which isn't the easiest. They span 0.00 eV, or 0% of the largest."}, "notes_on_the_results": {"doubts": ["In r²SCAN, PBEsol and RPBE, on the faces, the cell without the guest is magnetic, and the guest can change its moments."]}}, "structure": {"about": "The lowest form at the boundary, relaxed in r²SCAN, in Å, from the guest outwards. The boundary is normal to z.", "cell": [[5.873, 7.691, 0.0], [-5.873, 7.691, 0.0], [0.0, 0.0, 31.073]], "atoms": "Al 0.00 0.00 0.00; N 0.00 0.24 -1.95; N -1.46 1.50 0.23; N 1.46 1.50 0.23; N 0.00 -0.20 2.12; N 0.00 -2.45 0.15; Ta 0.00 1.97 1.81; Ta 1.45 -1.87 1.76; Ta -1.45 -1.87 1.76; Ta 0.00 -2.05 -2.14; Ta -2.95 -0.22 -0.10; Ta 2.95 -0.22 -0.10; Ta 1.46 1.79 -2.20; Ta -1.47 1.79 -2.20; N 2.93 0.24 -2.09; N -2.94 0.24 -2.09; N 2.93 -0.25 2.15; N -2.93 -0.25 2.15; N -2.94 -2.35 0.20; N 2.94 -2.35 0.20; Ta -1.47 3.63 -0.09; Ta 1.47 3.63 -0.09; Ta -2.93 1.95 1.80; Ta 2.93 1.95 1.80; Ta -1.46 0.26 3.71; Ta 1.46 0.26 3.71; Ta 0.00 0.13 -4.11; Ta 2.95 -2.06 -2.23; Ta -2.95 -2.06 -2.23; Ta -1.45 -4.07 -0.10; Ta 1.45 -4.07 -0.10; N -1.47 -1.51 -3.81; N 1.47 -1.51 -3.81; N 1.47 -3.60 -2.09; N -1.47 -3.60 -2.09; N -1.48 3.60 2.15; N 1.48 3.60 2.15; N 0.00 2.33 -3.80; N 0.00 1.91 4.05; N -4.41 1.48 0.21; N 4.41 1.48 0.21; N 1.46 -1.93 4.02; N -1.46 -1.93 4.02; N 1.46 4.10 -2.09; N -1.46 4.10 -2.09; N -1.47 -4.09 2.15; N 1.47 -4.09 2.15; Ta 2.93 0.14 -4.16; Ta -2.93 0.14 -4.16; Ta -4.40 -1.89 1.80; Ta 4.40 -1.89 1.80; Ta 0.00 -3.57 3.71; Ta 4.40 1.79 -2.22; Ta -4.40 1.79 -2.22; N 0.00 5.33 0.23; N 2.94 1.91 4.04; N -2.94 1.91 4.04; N 2.94 2.34 -3.82; N -2.94 2.34 -3.82; Ta 0.00 4.11 3.73; Ta 1.46 -3.70 -4.16; Ta -1.46 -3.70 -4.16; Ta 4.40 0.26 3.72; Ta -4.40 0.26 3.72; Ta 0.00 -1.42 5.62; Ta -2.93 -3.58 3.72; Ta 2.93 -3.58 3.72; Ta -1.47 3.98 -4.16; Ta 1.47 3.98 -4.16; N 1.46 0.66 -5.74; N -1.46 0.66 -5.74; Ta 0.00 -5.74 1.80; N 4.41 -1.51 -3.83; N -4.41 -1.51 -3.83; Ta 0.00 5.65 -2.22; N 1.47 0.22 5.95; N -1.47 0.22 5.95; Ta 1.47 2.42 5.63; Ta -1.47 2.42 5.63; Ta 1.46 -1.54 -6.06; Ta -1.47 -1.54 -6.06; Ta 0.00 2.29 -6.06; Ta 2.93 -1.42 5.63; Ta -2.93 -1.42 5.63; N 0.00 -3.18 -5.75; N 0.00 -5.35 -3.83; N 0.00 -3.62 5.95; N 0.00 -5.78 4.04; Ta 2.94 2.30 -6.07; Ta -2.94 2.30 -6.07; N 1.47 5.75 4.04; N -1.47 5.75 4.04; N 2.93 -3.18 -5.75; N -2.94 -3.18 -5.75; N 0.00 4.07 5.95; N 4.40 0.66 -5.75; N -4.40 0.66 -5.75; N 0.00 4.50 -5.75; N 4.40 0.22 5.95; N -4.40 0.22 5.95; Ta 0.00 7.47 -0.09; N 2.93 -3.63 5.95; N -2.93 -3.63 5.95; Ta 0.00 0.73 7.54; Ta 4.40 -1.55 -6.07; Ta -4.40 -1.55 -6.07; N 0.00 -7.43 -2.09; N 0.00 -1.02 -7.66; N 0.00 7.44 2.15; Ta 1.47 -5.27 5.63; Ta -1.47 -5.27 5.63; N 0.00 -1.47 7.86; Ta 0.00 -5.39 -6.07; Ta 2.94 0.73 7.54; Ta -2.94 0.73 7.54; Ta 1.47 0.62 -7.98; Ta -1.47 0.62 -7.98; N 2.93 -1.02 -7.66; N -2.94 -1.02 -7.66; Ta 1.47 -3.11 7.54; Ta -1.47 -3.11 7.54; N 1.47 2.82 -7.66; N -1.47 2.82 -7.66; N 1.47 2.38 7.86; N -1.47 2.38 7.86; Ta 0.00 6.27 5.63; N 2.94 -1.47 7.86; N -2.94 -1.47 7.86; Ta 0.00 -3.22 -7.98; Ta 0.00 -7.55 -4.17; Ta 1.47 4.58 7.54; Ta -1.47 4.58 7.54; Ta 2.94 -3.22 -7.98; Ta -2.94 -3.22 -7.98; Ta 4.40 0.62 -7.98; Ta -4.41 0.62 -7.98; Ta 0.00 4.46 -7.98; N 1.47 -4.87 -7.66; N -1.47 -4.87 -7.66; N 1.47 -5.31 7.86; N -1.47 -5.31 7.86; Ta 1.47 -0.95 9.45; Ta -1.47 -0.95 9.45; N 0.00 1.14 -9.57; N 0.00 0.69 9.77; Ta 0.00 2.89 9.45; Ta 0.00 -1.06 -9.89; N 0.00 6.22 7.86; N 1.47 -2.70 -9.57; N -1.47 -2.70 -9.57; N 2.94 1.14 -9.57; N -2.94 1.14 -9.57; N 0.00 6.67 -7.66; N 2.94 0.69 9.77; N -2.94 0.69 9.77; Ta 0.00 -6.96 7.54; Ta 2.94 2.89 9.45; Ta -2.94 2.89 9.45; Ta 2.94 -1.06 -9.89; Ta -2.94 -1.06 -9.89; N 1.47 -3.16 9.77; N -1.47 -3.16 9.77; Ta 1.47 2.79 -9.89; Ta -1.47 2.79 -9.89; Ta 4.40 -0.95 9.45; Ta -4.41 -0.95 9.45; Ta 0.00 -4.80 9.45; N 1.47 4.53 9.77; N -1.47 4.53 9.77; N 1.47 4.99 -9.57; N -1.47 4.99 -9.57; Ta 1.47 -4.90 -9.89; Ta -1.47 -4.90 -9.89; Ta 1.47 1.20 11.37; Ta -1.47 1.20 11.37; N 1.47 -0.53 -11.48; N -1.47 -0.53 -11.48; N 0.00 -6.55 -9.57; Ta 0.00 -2.65 11.37; N 1.47 -1.00 11.70; N -1.47 -1.00 11.70; Ta 0.00 1.11 -11.80; Ta 0.00 6.63 -9.89; N 0.00 3.31 -11.48; N 0.00 -7.01 9.77; Ta 2.94 -2.65 11.37; Ta -2.94 -2.65 11.37; N 0.00 2.84 11.70; Ta 1.47 -2.74 -11.80; Ta -1.47 -2.74 -11.80; Ta 2.94 1.11 -11.80; Ta -2.94 1.11 -11.80; Ta 4.40 1.20 11.37; Ta -4.41 1.20 11.37; N 0.00 -4.38 -11.48; N 2.94 3.31 -11.48; N -2.94 3.31 -11.48; N 4.40 -0.54 -11.48; N -4.41 -0.54 -11.48; N 2.94 2.84 11.70; N -2.94 2.84 11.70; Ta 0.00 5.04 11.37; N 4.40 -1.00 11.70; N -4.41 -1.00 11.70; N 0.00 -4.85 11.70; Ta 1.47 4.95 -11.80; Ta -1.47 4.95 -11.80; Ta 0.00 -0.47 13.31; Ta 0.00 -6.58 -11.80; N 1.47 1.63 -13.37; N -1.47 1.63 -13.37; N 0.00 -2.22 -13.37; N 1.47 1.07 13.45; N -1.47 1.07 13.45; Ta 2.93 -0.47 13.31; Ta -2.94 -0.47 13.31; N 0.00 -2.77 13.45; Ta 1.47 3.38 13.31; Ta -1.47 3.38 13.31; Ta 1.47 -0.58 -13.72; Ta -1.47 -0.58 -13.72; N 2.94 -2.22 -13.37; N -2.94 -2.22 -13.37; N 2.93 -2.77 13.45; N -2.94 -2.77 13.45; Ta 1.47 -4.31 13.31; Ta -1.47 -4.31 13.31; Ta 0.00 3.27 -13.72; N 4.40 1.63 -13.37; N -4.41 1.63 -13.37; N 4.40 1.07 13.45; N -4.41 1.07 13.45; N 0.00 4.92 13.45; Ta 2.94 3.27 -13.72; Ta -2.94 3.27 -13.72; Ta 0.00 -4.42 -13.72; Ta 4.40 -0.58 -13.72; Ta -4.41 -0.58 -13.72; N 0.00 5.47 -13.37; Ta 0.00 7.23 13.31; N 0.00 -0.11 -15.31; N 2.93 -0.11 -15.31; N -2.94 -0.11 -15.31; Ta 1.47 1.60 15.44; Ta -1.47 1.60 15.44; Ta 0.00 -2.25 15.44; N 1.47 3.73 -15.31; N -1.47 3.73 -15.31; N 1.47 -3.96 -15.31; N -1.47 -3.96 -15.31; Ta 2.93 -2.25 15.44; Ta -2.94 -2.25 15.44; Ta 4.40 1.60 15.44; Ta -4.41 1.60 15.44; Ta 0.00 5.44 15.44; N 0.00 7.58 -15.31"}, "run_times": ["relaxations with the learned potential PET-MAD, which propose the guest's sites, 3 runs (128 to 256 atoms): 79 to 487 s each on 16 vCPUs (AMD EPYC).", "r²SCAN relaxation in our DFT code, 3 runs (128 atoms): 194 to 457 s each on 8 vCPUs (AMD EPYC).", "r²SCAN single point, with a search for lower electronic states, in our DFT code (128 atoms): 44 s on one H200.", "r²SCAN single point, with a search for lower electronic states, in our DFT code, 2 runs (128 atoms): 491 to 1,562 s each on 16 vCPUs (AMD EPYC, Intel Xeon).", "PBEsol stresses of the perfect crystal, for its lattice, in our DFT code (2 atoms): 7 s on 16 vCPUs (AMD EPYC).", "PBEsol single point, with a search for lower electronic states, in our DFT code (128 atoms): 314 s on 16 vCPUs (AMD EPYC).", "PBEsol single point, with a search for lower electronic states, in our DFT code (128 atoms): 30 s on one H200.", "RPBE stresses of the perfect crystal, for its lattice, in our DFT code (2 atoms): 10 s on 16 vCPUs (AMD EPYC).", "RPBE single point, with a search for lower electronic states, in our DFT code (128 atoms): 331 s on 16 vCPUs (AMD EPYC).", "RPBE single point, with a search for lower electronic states, in our DFT code (128 atoms): 25 s on one H200.", "r²SCAN relaxation in our DFT code, 6 runs (256 atoms): 509 to 1,805 s each on 16 vCPUs (AMD EPYC, Intel Xeon, Intel Xeon Platinum 8488C).", "r²SCAN single point, with a search for lower electronic states, in our DFT code (256 atoms): 4,466 s on 32 vCPUs (Intel Xeon).", "r²SCAN single point, with a search for lower electronic states, in our DFT code, 12 runs (128 to 432 atoms): 40 to 687 s each on one H100.", "PBEsol single point, with a search for lower electronic states, in our DFT code, 5 runs (256 atoms): 52 to 269 s each on one H100.", "RPBE single point, with a search for lower electronic states, in our DFT code, 5 runs (256 atoms): 51 to 274 s each on one H100.", "r²SCAN relaxation in our DFT code (256 atoms): 152 s on one H200.", "r²SCAN relaxation in our DFT code, 10 runs (256 to 432 atoms): 40 to 311 s each on one H100."]}